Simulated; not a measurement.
{"formula": "Fe5Ni6Zn", "space_group": "Immm", "property": "orbital make-up of the electronic states", "method": {"name": "r²SCAN, with Löwdin's projections of the states", "program": "our DFT code", "known_error": "In our tests on 61 crystals, our DFT code and VASP agreed within 0.05 eV on a centre and 1 point on a share nine times in ten, but another choice of orbitals often changes a share by 10 to 60% of itself, and typically moves a centre by 0.1 eV, or by 0.3 for an early metal's d and 0.7 for a metal's p."}, "notes": ["Our DFT code projects the states on free atoms' orbitals, made orthogonal by Löwdin's method, and our own script averages over energy, so counts and shares are approximate.", "A shell's centre is the mean energy of the middle 80% of its filled states, over all its element's atoms, and its marks are the means around their 10% and 90% points. Its count includes its share of the bonds, so a formally empty shell has one too.", "In our tests against measurement (in arXiv:1505.05245 and arXiv:2007.11150), r²SCAN put the d states of Zn and Cd 1.6 to 3.2 eV too high.", "Energies are from the Fermi level, and states are counted down to −12 eV, or −17 for Zn 3d. A shell may have gaps between its marks, so its centre is a mean and needn't be a level. Weight in a distant band can pull a mark far out, and the centre too.", "Densities of states are of both spins, and are converged to about 5%, except beside narrow peaks and in dips. Those at the Fermi level are averaged over about 0.1 eV, so beside a steep edge they take in its tail.", "The rest of the states lies in shells that aren't named, such as most elements' outer s, or in no orbital, as between the atoms. Most metals' empty p shells aren't projected on, so their neighbours' counts and shares take in part of that weight.", "The remaining notes are on the crystal's structure and ground state.", "r²SCAN puts the magnetic metals Cr, Fe and Co too low in energy beside many of their compounds, so one that has been made can seem unstable, most of all where that element is among its competing phases.", "r²SCAN can give a metal moments that are too large, or that the real one lacks, and can choose the wrong order."], "structure": {"cell": {"a": 3.603, "b": 6.927, "c": 10.852}, "sites": [["Fe", "2a", 0, 0, 0], ["Fe", "4i", 0, 0, 0.3266], ["Fe", "4j", 0.5, 0, 0.1604], ["Ni", "4h", 0, 0.243, 0.5], ["Ni", "8l", 0, 0.2525, 0.1682], ["Zn", "2d", 0.5, 0, 0.5]], "relaxed_in": "r²SCAN", "starting_structure": "a calculated one from the Alexandria database"}, "values": {"filled_shells": {"Fe 3d": {"electrons_per_atom": 6.7, "centre_eV": -3.18, "lower_mark_eV": -5.1, "upper_mark_eV": -1.0}, "Ni 3d": {"electrons_per_atom": 8.8, "centre_eV": -2.36, "lower_mark_eV": -4.2, "upper_mark_eV": -1.1}, "Zn 3d": {"electrons_per_atom": 9.9, "centre_eV": -7.59, "lower_mark_eV": -7.7, "upper_mark_eV": -6.8}}, "states_at_the_fermi_level_per_eV_per_atom": 0.57, "mean_states_per_eV_per_atom_in_ranges_from_the_fermi_level": {"−1.5 to 0 eV": 1.09, "−0.3 to 0 eV": 0.58, "0 to 0.3 eV": 0.51, "0 to 1.5 eV": 0.8}, "shares_at_the_fermi_level_percent": {"Fe 3d": 47, "Ni 3d": 33, "the rest": 19}, "states_at_the_fermi_level_per_eV_per_atom_of_its_element": {"Fe 3d": 0.65, "Ni 3d": 0.38, "Zn 3d": 0.019}}, "ground_state": {"method": "r²SCAN", "program": "our DFT code", "energy_above_hull_meV_per_atom": 25, "magnetic_order": "ferromagnetic"}, "notes_on_the_results": {"notes": ["Within 1.5 eV of the Fermi level the density of states, per eV and atom and averaged over about 0.1 eV, is highest (2.87) at the lower end of that range. Within 1.5 eV of the Fermi level it is lowest (0.46) at +0.25 eV."]}, "run_times": {"this_property": ["Our DFT code, r²SCAN single point with density of states (12 atoms, 11×11×11 k-mesh, 21×21×21 k-mesh for the density of states, spin-polarised): 5.7 min on 16 vCPUs (AMD EPYC)."]}}